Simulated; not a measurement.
{"formula": "Hf3N4", "space_group": "C2/m", "property": "doping limits", "method": {"name": "r²SCAN supercells of the charged native defects, at one k-point, corrected for their size, and set against HSE06's band edges", "program": "VASP 6.6.1, with our DFT code for the band edges and the permittivity, and pydefect 0.10.1 for the correction", "known_error": "Where two crystals' limits differed by 0.75 eV or more, the one with the lower value had reached the higher measured carrier density in 26 of 26 p-type pairs, mostly against three oxides, and 36 of 47 n-type ones, and in wide gaps the limits can be too hopeful by 0.7 eV or more."}, "notes": ["The limits are from vacancies of Hf and N; interstitial Hf and N; the antisites N on Hf and Hf on N. Net charges are in brackets, with any spin. With its electrons paired, each is taken at its usual charges, or, if it has none, at growing charges of both signs, up to one that is too great for it, and beyond 4 only as far as its ions' full charges lead. Unpaired electrons are tried where one of those states has a level for them. A listed state needn't be the defect's stable one anywhere in the gap, and at a high charge may include carriers that the host traps beside it. The supercell has 63 atoms, and its images lie 9.6 Å apart. There, at one mean-value k-point, away from Γ, VASP relaxed 96 defect structures with PBEsol, and then, with r²SCAN, each defect's best at each charge that it held. A relaxation stops, often at its first step in the second functional, once it is predicted to gain under 4 meV more in the first or 8 meV in the second, and that gain is counted. One that runs out of steps may have up to 50 meV left. The size correction (after Kumagai and Oba) uses a static permittivity of 31 to 64 by axis.", "A limit is the Fermi level at which the first of these native defects costs nothing, and says nothing of whether a dopant dissolves or is shallow.", "The remaining notes are on the crystal's structure and ground state.", "The gap in r²SCAN is typically 20 to 30% too narrow, by our tests."], "values": {"host_band_gap_eV": 1.89, "p_type_limit_above_valence_band_eV": 1.4, "n_type_limit_below_conduction_band_eV": -1.07, "growth_for_these_limits": "the best for each doping"}, "structure": {"cell": {"a": 10.579, "b": 3.201, "c": 5.631, "beta": 105.48}, "sites": [["Hf", "2a", 0, 0, 0], ["Hf", "4i", 0.2272, 0, 0.7262], ["N", "4i", 0.1547, 0, 0.3401], ["N", "4i", 0.3799, 0, 0.1098]], "relaxed_in": "r²SCAN", "starting_structure": "a calculated one from the Open Quantum Materials Database"}, "ground_state": {"method": "r²SCAN", "program": "our DFT code", "energy_above_hull_meV_per_atom": 0, "magnetic_order": "none"}, "notes_on_the_results": {"notes": ["Aligned by the mean electrostatic potential, HSE06's valence-band top lies 0.43 eV below r²SCAN's, and its conduction-band bottom 0.12 eV above r²SCAN's, whose gap is 1.33 eV with the supercell's settings. These values leave out spin–orbit coupling, which hardly changes the ground state's gap. The chemical potentials are bounded by the crystal's competing phases, calculated in our DFT code with r²SCAN at 0 K, and by N₂ at 1000 K and 1 bar, with free energies from CODATA and the NIST-JANAF tables. Any lower form of its own formula is ignored.", "p-type limit: 1.40 eV, counted from the valence-band top into the gap. With the Fermi level there, interstitial Hf (4+) costs nothing. This is in the growth that favours p-type doping most, with chemical potentials, counted from the elements at 0 K, of −3.00 eV for Hf and −1.03 eV for N, in equilibrium with N₂ gas at 1000 K and 1 bar.", "In that growth, with the Fermi level at the valence-band top, the formation energies, in the order in which the donors would pin it, are −5.61 eV for interstitial Hf (4+), −5.92 eV for Hf on N (6+, spin 1/2), −4.78 eV for Hf on N (5+), −6.46 eV for Hf on N (7+), −3.23 eV for Hf on N (4+, spin 1/2), −2.42 eV for the N vacancy (3+), −1.20 eV for the N vacancy (2+, spin 1/2), −1.63 eV for Hf on N (3+), 1.29 eV for interstitial N (3+), 0.71 eV for the N vacancy (+), 1.67 eV for interstitial N (2+, spin 1/2), 2.54 eV for interstitial N (+), 10.36 eV for N on Hf (3+), 10.10 eV for N on Hf (2+, spin 1/2) and 6.19 eV for N on Hf (+). Where a defect costs more at a greater charge, by these energies it never takes that charge with the Fermi level in the gap. Interstitial Hf (4+) has 6 N at 2.13 to 2.38 Å.", "n-type limit: −1.07 eV, counted from the conduction-band bottom into the gap, and so inside the band. Only with the Fermi level there would the Hf vacancy (4−) cost nothing. This is in the growth that favours n-type doping most, with chemical potentials, counted from the elements at 0 K, of −2.35 eV for Hf and −1.52 eV for N, in equilibrium with solid Hf₇N₈ from OQMD. The limit depends on how stable solid Hf₇N₈ really is, for which only a predicted structure was used.", "In that growth, with the Fermi level at the conduction-band bottom, the formation energies, in the order in which the acceptors would pin it, are 4.29 eV for the Hf vacancy (4−), 4.59 eV for interstitial N (3−), 8.20 eV for N on Hf (5−), 7.57 eV for N on Hf (4−, spin 1/2), 4.30 eV for interstitial N (2−, spin 1/2), 9.09 eV for N on Hf (3−), 3.89 eV for interstitial N (−), 9.40 eV for N on Hf (2−, spin 1/2) and 9.16 eV for N on Hf (−). Where a defect costs more at a greater charge, by these energies it never takes that charge with the Fermi level in the gap. Around the Hf vacancy (4−), its 6 nearest N (at first 2.16 to 2.23 Å away) move about 0.15 Å outwards.", "Hf on N (+), the N vacancy (3−), the N vacancy (−), the N vacancy (2−), N on Hf (7−), N on Hf (6−) and Hf on N (−) are left out, since each doesn't hold that charge here, and gives electrons to the conduction band or to distant atoms. Whether a defect holds a charge was tested only in PBEsol or r²SCAN, so a state that is left out might be held with the Fermi level between r²SCAN's band edge and HSE06's. The n-type limit lies beyond r²SCAN's own band edge, so such a state could pin the Fermi level sooner. A hole or an electron in a wide orbital that is made of a band's own states is taken to move with that band's edge from r²SCAN to HSE06. The formation energies above include that change, which is 0.24 eV for the N vacancy (+), 0.87 eV for N on Hf (3+), 0.43 eV for N on Hf (2+, spin 1/2), 0.24 eV for Hf on N (3+), 0.12 eV for Hf on N (4+, spin 1/2), 0.24 eV for interstitial N (3−), 0.12 eV for interstitial N (2−, spin 1/2) and 0.24 eV for N on Hf (5−). Far inside a band, a charge state that wasn't calculated can form first. So may one that the defect doesn't hold at the band's edge. Such a limit can therefore be too hopeful, by up to about 1 eV."]}, "run_times": {"this_property": ["Our DFT code, r²SCAN single point (7 atoms, 108 k-points): 7 s on 4 vCPUs (Intel Xeon).", "Our DFT code, HSE06 single point with band energies (7 atoms, 196 k-points, bands at 4 k-points): 2.3 min on 16 vCPUs (Intel Xeon).", "Our DFT code, r²SCAN single point with band energies (7 atoms, 225 k-points, bands at 4 k-points): 10 s on 4 vCPUs (Intel Xeon).", "Our DFT code, r²SCAN DFPT Γ-point phonons, permittivity and Born charges with their ground state (7 atoms, 240 k-points, further k-points of its own for the field's response): 59 s on 16 vCPUs (AMD EPYC).", "pydefect, finite-size charge corrections, 122 runs: 2 to 5 s each on 4 vCPUs, summing to 5.5 min.", "Its runs, timed or not, include those on the perfect crystal, and any on an element, but not those behind its hull of competing phases."]}}